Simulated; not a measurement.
{"formula": "TiRuRhIr", "space_group": "Pmmm", "property": "Mössbauer parameters", "of": {"nucleus": "99Ru"}, "method": {"name": "r²SCAN", "program": "dft", "known_error": "In our tests its isomer shifts missed 11 measured ones by 0.06 mm/s on average, of a range of 1.9."}, "notes": ["The parameters are for atoms at rest. Velocities are for the γ ray of 89.4 keV. The coupling is eQVzz, for the excited level's tabulated quadrupole moment Q of +231 mb (Stone, IAEA, INDC(NDS)-0833, 2021).", "The isomer shift is against Ru metal, from the density at the nucleus by a straight line that is fitted to the measured shifts of 11 sites. Four of those are complex ions, which we calculated in salts of our own choice. We haven't compared this nucleus's calculated couplings with measured ones.", "Spin–orbit coupling is left out, which can move the gradients at and beside Ir. In our tests it moved some heavy elements' by next to nothing, and Bi's in Bi₂Se₃ by over half.", "Where the asymmetry is near 1, the signs and Vzz's axis say little."], "structure": {"cell": {"a": 3.811, "b": 3.831, "c": 3.856}, "sites": [["Ti", "1a", 0, 0, 0], ["Ru", "1g", 0, 0.5, 0.5], ["Rh", "1f", 0.5, 0.5, 0], ["Ir", "1d", 0.5, 0, 0.5]], "relaxed_in": "r²SCAN", "starting_structure": "a calculated one from the Alexandria database"}, "values": {"sites": {"Ru": {"isomer_shift_mm_per_s": -0.05, "quadrupole_coupling_mm_per_s": 0.05, "Vzz_1e21_V_per_m2": 0.65, "asymmetry": 0.82, "Vzz_axis": "along a"}}}, "ground_state": {"method": "r²SCAN", "program": "dft", "energy_above_hull_meV_per_atom": 65, "magnetic_order": "none"}, "notes_on_the_results": {"notes": ["By Löwdin's projections, Ru's d orbitals hold 7.31 electrons, and dxy + dx²−y² − (dxz + dyz)/2 − dz² is +0.20, with z along the axis of Vzz. These counts move charge from anions to cations, so they compare only between sites with like neighbours, and to about 0.03 electron. A positive imbalance makes Vzz more positive, but uneven p orbitals, which aren't counted, often outweigh it."]}, "run_times": {"this_property": ["r²SCAN single point with electric field gradients, 2 runs (4 atoms): 14 s (6,750 k-points) and 36 s (17,640 k-points) on 16 vCPUs (AMD EPYC).", "r²SCAN single point (4 atoms, 3,718 k-points): 36 s on 4 vCPUs (AMD EPYC).", "Together these used 16 vCPU-minutes."]}}